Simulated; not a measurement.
{"series": "on bare Pt(111): TaL₅ dissociates at its bond to L", "what_changes": "the ligand L", "about": "These values are gathered from the members' own records, and the series may have further members that aren't given here. A pair of members is compared in the methods that have both. The methods disagree on it if two put it in opposite orders, each by more than any stated margin, and it's otherwise too close to tell if one is within that margin. Signs are counted likewise. A percentage is null where the mean size is within the margin. Agreement between methods doesn't show that they're right.", "quantities": [{"quantity": "the saddle's energy from the gas, in eV", "methods_and_checks": ["Plane-wave PAW DFT on slabs in the DFT code, with no zero-point terms. A learned potential proposed the structures, r²SCAN+rVV10 converged them, and any other method is a single point on those. This sort of step missed our check against measurements. Against 10 barriers from the gas to the dissociation of H₂, CH₄ and NH₃ on elemental metals, derived from experiments, r²SCAN+rVV10 was off by 0.34 eV on average (55% of their mean size), and too low in 9. Of 24 differences over 0.3 eV between those cases, r²SCAN+rVV10 had the right sign in 24, and was off by 0.26 eV (35%) on average. Most of the references are for a rigid face, where ours relaxes. That of H₂ on Ru is on the way in from the gas, where ours is a later saddle. No precursor was checked. RPBE has no dispersion term, so can put a state that dispersion binds, as it does a large adsorbed molecule, far too high. The methods' agreement is therefore also counted without it."], "members": [{"member": "Cl", "note": "Its own record lists a doubt.", "r²SCAN+rVV10": -2.06, "rev-vdW-DF2": -1.52, "RPBE": 0.5}, {"member": "NMe₂", "note": "Its own record lists a doubt. Its path starts with one bond already parted, for which no saddle was located. Its saddle is very loose, or another motion's.", "r²SCAN+rVV10": -2.21, "rev-vdW-DF2": -1.43, "RPBE": 2.42}], "agreement": {"margin": 0.03, "all methods but RPBE": {"on_each_member's_sign": {"agree": 2, "disagree": 0}, "on_each_pair's_order": {"agree": 0, "disagree": 1}}, "all methods": {"on_each_member's_sign": {"agree": 0, "disagree": 2}, "on_each_pair's_order": {"agree": 0, "disagree": 1}}, "rev-vdW-DF2 against r²SCAN+rVV10": {"on_each_member's_sign": {"agree": 2, "disagree": 0}, "on_each_pair's_order": {"agree": 0, "disagree": 1}, "mean_difference": 0.66, "mean_absolute_difference_as_percent_of_the_mean_size": 30.9, "mean_absolute_difference_in_changes_between_members_as_percent_of_their_mean_size": 160.0}, "RPBE against r²SCAN+rVV10": {"on_each_member's_sign": {"agree": 0, "disagree": 2}, "on_each_pair's_order": {"agree": 0, "disagree": 1}, "mean_difference": 3.59, "mean_absolute_difference_as_percent_of_the_mean_size": 168.4, "mean_absolute_difference_in_changes_between_members_as_percent_of_their_mean_size": 1380.0}}}, {"quantity": "the reaction energy, in eV", "methods_and_checks": ["Plane-wave PAW DFT on slabs in the DFT code, with no zero-point terms. A learned potential proposed the structures, r²SCAN+rVV10 converged them, and any other method is a single point on those. This sort of step missed our check against measurements. Against 10 barriers from the gas to the dissociation of H₂, CH₄ and NH₃ on elemental metals, derived from experiments, r²SCAN+rVV10 was off by 0.34 eV on average (55% of their mean size), and too low in 9. Of 24 differences over 0.3 eV between those cases, r²SCAN+rVV10 had the right sign in 24, and was off by 0.26 eV (35%) on average. Most of the references are for a rigid face, where ours relaxes. That of H₂ on Ru is on the way in from the gas, where ours is a later saddle. No precursor was checked. RPBE has no dispersion term, so can put a state that dispersion binds, as it does a large adsorbed molecule, far too high. The methods' agreement is therefore also counted without it."], "members": [{"member": "Cl", "note": "Its own record lists a doubt.", "r²SCAN+rVV10": -2.62, "rev-vdW-DF2": -1.97, "RPBE": 0.08}, {"member": "NMe₂", "note": "Its own record lists a doubt.", "r²SCAN+rVV10": -3.5, "rev-vdW-DF2": -2.56, "RPBE": 1.46}], "agreement": {"margin": 0.03, "all methods but RPBE": {"on_each_member's_sign": {"agree": 2, "disagree": 0}, "on_each_pair's_order": {"agree": 1, "disagree": 0}}, "all methods": {"on_each_member's_sign": {"agree": 0, "disagree": 2}, "on_each_pair's_order": {"agree": 0, "disagree": 1}}, "rev-vdW-DF2 against r²SCAN+rVV10": {"on_each_member's_sign": {"agree": 2, "disagree": 0}, "on_each_pair's_order": {"agree": 1, "disagree": 0}, "mean_difference": 0.795, "mean_absolute_difference_as_percent_of_the_mean_size": 26.0, "mean_absolute_difference_in_changes_between_members_as_percent_of_their_mean_size": 33.0}, "RPBE against r²SCAN+rVV10": {"on_each_member's_sign": {"agree": 0, "disagree": 2}, "on_each_pair's_order": {"agree": 0, "disagree": 1}, "mean_difference": 3.83, "mean_absolute_difference_as_percent_of_the_mean_size": 125.2, "mean_absolute_difference_in_changes_between_members_as_percent_of_their_mean_size": 256.8}}}]}